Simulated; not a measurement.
{"material": "amorphous Al₆₁Si₃₂Hf₇ oxide", "family": "amorphous high-κ oxides", "design": {"base": "Al", "second": "Hf", "second_percent": 7, "third": "Si", "third_percent": 32, "fourth": null, "fourth_percent": 0, "nitrogen": 0}, "nominal_atomic_percent": {"Al": 22.63, "Hf": 2.6, "O": 62.89, "Si": 11.87}, "method": "One cell of this glass, which learned potentials quenched from the melt and DFT then relaxed. One cell's values scatter about the glass's. Springs kept the hot anions from pairing. So fast a quench leaves more disorder than a real glass has, and the composition may really crystallise or unmix. VASP then calculated the cells in r²SCAN+rVV10 at one k-point, without spin. A cell counts as relaxed if no force is over 0.15 eV/Å. A learned potential proposes how the ions follow a strain or a field, and directions in which it slides are pinned. That can leave one cell's modulus a fifth too high. The moduli are Voigt's averages, an upper bound. Neighbours are counted within 1.32 times the cation's usual distance to its three nearest anions, and their means are over the cations. The mean bond length averages each kind of bond's median. The formation energy is from the elements' crystals and molecules, whose runs had their own cutoff and k-meshes, with no correction. The electrons' responses are plain r²SCAN's. The spectrum is of independent electrons on a finer mesh, with the empty bands raised by HSE06's shift. Tauc's line is fitted where α is 30,000 to 200,000 per cm, and no gap is given where it ends well below the cells' lowest transitions. The index is at 633 nm, from ε∞ in a finite field, with that spectrum's dispersion.", "check_against_measurements": {"summary": "Against measurements on dense films and bulk glasses of oxides and oxynitrides, this method's mean error, and its root-mean-square error in a change, were: density 1% low and 5% (45 cases); Young's modulus 18% low and 21% (29 cases); index 1% high and 3% (34 cases); dielectric constant κ 3% low and 37% (76 cases); Tauc gap 13% low and 23% (31 cases, and 1 with no value). Over amorphous materials of all sorts, they were 1% high and 2% for 50 bond lengths, and 1% high and 13% for 53 coordination numbers. No formation energy or thermal conductivity was compared.", "properties": {"density": {"bar": "met", "least_change_taken_as_resolved": "12%"}, "Young's modulus": {"bar": "missed, with an error in a change of 21% (23% among films), against a bar of 11% and 64% for predicting no change", "least_change_taken_as_resolved": "26%"}, "refractive index": {"bar": "missed, with an error in a change of 4.1% among films, against a bar of 3.5% and 19% for predicting no change", "least_change_taken_as_resolved": "7%"}, "dielectric constant κ": {"bar": "missed, with an error in a change of 37% (45% among films), against a bar of 15% and 90% for predicting no change", "least_change_taken_as_resolved": "57%"}, "Tauc gap": {"bar": "missed, with an error in a change of 23%, against a bar of 9% and 39% for predicting no change", "least_change_taken_as_resolved": "26%"}, "mean bond length": {"bar": "missed, with an error in a change of 2.7% among films, against a bar of 2% and 22% for predicting no change", "least_change_taken_as_resolved": "4%"}, "mean coordination number": {"bar": "missed, with an error in a change of 13% (15% among films), against a bar of 10% and 69% for predicting no change", "least_change_taken_as_resolved": "17%"}}}, "atoms_in_the_cell": {"Al": 22, "Hf": 3, "O": 63, "Si": 12}, "density_g_per_cm3": 3.611, "youngs_modulus_gpa": 143.412, "mean_coordination": 4.649, "mean_bond_length_angstrom": 1.804, "formation_energy_ev_per_atom": -3.151, "static_dielectric_constant": 7.647, "refractive_index": 1.671, "tauc_gap_ev": 5.559, "bulk_modulus_gpa": 110.951, "shear_modulus_gpa": 55.821, "electronic_dielectric_constant": 2.75, "hse06_gap_between_levels_at_gamma_ev": 5.685, "failures": [], "structure_from_the_learned_potential": {"cubic_cell_side_angstrom": 10.482, "positions_angstrom": {"Al": [[9.919, 8.646, 1.765], [9.359, 2.523, 3.893], [6.731, 3.46, 4.999], [7.128, 0.768, 9.031], [0.247, 4.755, 6.097], [3.145, 0.099, 5.635], [1.983, 7.663, 2.298], [3.183, 5.122, 7.001], [4.545, 6.928, 2.018], [4.093, 7.769, 7.585], [4.833, 1.268, 3.238], [8.011, 9.7, 6.035], [1.52, 0.348, 2.681], [5.991, 4.881, 7.914], [2.715, 5.054, 3.837], [8.14, 3.069, 10.364], [9.363, 8.565, 8.961], [4.295, 2.886, 5.838], [8.4, 6.41, 0.239], [5.43, 10.223, 7.182], [8.828, 2.478, 7.141], [5.314, 3.534, 0.467]], "Hf": [[9.704, 6.088, 3.486], [3.512, 1.61, 8.435], [0.069, 4.98, 8.947]], "O": [[2.9, 6.927, 6.451], [0.668, 8.261, 5.915], [8.514, 8.318, 7.034], [8.877, 4.821, 10.12], [3.09, 6.097, 2.519], [2.143, 3.605, 3.164], [5.785, 8.487, 7.995], [7.026, 6.997, 9.874], [9.64, 4.201, 3.356], [5.433, 8.922, 0.099], [3.264, 0.681, 2.448], [5.871, 3.754, 6.506], [9.415, 10.298, 5.232], [6.824, 9.128, 4.925], [5.466, 5.459, 1.591], [1.486, 10.167, 4.438], [3.398, 0.165, 10.451], [9.4, 6.025, 5.692], [7.935, 2.328, 8.671], [7.153, 0.296, 7.108], [2.816, 1.845, 4.948], [0.43, 6.775, 2.065], [4.457, 1.184, 6.573], [9.678, 4.03, 7.464], [1.414, 5.151, 7.397], [7.282, 1.286, 0.373], [9.861, 8.325, 3.658], [9.502, 7.813, 0.174], [9.701, 6.787, 8.338], [2.461, 7.948, 3.989], [1.707, 1.748, 1.145], [7.766, 9.491, 9.358], [8.086, 6.144, 2.005], [4.533, 10.28, 4.313], [4.039, 9.246, 6.536], [1.336, 1.645, 9.14], [1.209, 5.851, 4.732], [4.77, 2.3, 1.721], [9.732, 2.344, 0.254], [2.113, 0.416, 7.238], [8.671, 9.865, 1.722], [8.308, 2.726, 5.419], [1.081, 9.322, 1.855], [3.438, 3.338, 7.47], [4.543, 5.942, 7.856], [0.163, 9.687, 8.765], [6.025, 4.022, 9.45], [0.462, 1.666, 3.428], [8.197, 1.746, 2.872], [3.556, 4.564, 5.297], [3.731, 2.662, 10.216], [3.289, 8.348, 9.062], [6.922, 4.763, 3.839], [7.356, 5.845, 7.35], [1.217, 4.019, 10.204], [5.462, 7.967, 3.024], [3.37, 8.103, 1.193], [10.008, 1.25, 7.27], [6.235, 0.088, 2.634], [5.344, 0.649, 8.801], [0.547, 3.225, 5.339], [7.079, 3.698, 1.279], [5.389, 2.476, 4.388]], "Si": [[3.807, 9.046, 10.384], [6.491, 8.433, 9.455], [7.685, 0.625, 1.855], [5.769, 9.341, 3.764], [0.8, 2.482, 0.007], [6.9, 4.983, 2.265], [1.859, 7.339, 5.318], [0.689, 0.533, 8.047], [1.559, 2.602, 4.254], [0.1, 9.325, 4.785], [3.397, 1.538, 0.984], [8.636, 6.691, 7.015]]}}, "structure_relaxed_by_dft": {"cubic_cell_side_angstrom": 10.44, "positions_angstrom": {"Al": [[9.873, 8.595, 1.75], [9.319, 2.498, 3.882], [6.706, 3.449, 4.994], [7.096, 0.768, 8.989], [0.245, 4.74, 6.076], [3.122, 0.089, 5.604], [1.968, 7.634, 2.28], [3.182, 5.097, 6.973], [4.516, 6.884, 1.989], [4.083, 7.725, 7.548], [4.82, 1.258, 3.228], [7.982, 9.681, 5.994], [1.518, 0.346, 2.655], [5.979, 4.858, 7.901], [2.695, 5.03, 3.816], [8.083, 3.068, 10.307], [9.331, 8.536, 8.92], [4.274, 2.868, 5.816], [8.364, 6.379, 0.231], [5.403, 10.178, 7.147], [8.798, 2.482, 7.117], [5.284, 3.565, 0.492]], "Hf": [[9.646, 6.06, 3.469], [3.497, 1.601, 8.408], [0.096, 4.993, 8.923]], "O": [[2.913, 6.89, 6.409], [0.673, 8.235, 5.909], [8.488, 8.308, 6.996], [8.843, 4.8, 10.066], [3.063, 6.069, 2.498], [2.142, 3.578, 3.134], [5.758, 8.446, 7.957], [6.978, 6.954, 9.839], [9.589, 4.174, 3.343], [5.407, 8.895, 0.102], [3.264, 0.661, 2.433], [5.847, 3.733, 6.498], [9.381, 10.285, 5.187], [6.82, 9.068, 4.883], [5.423, 5.398, 1.57], [1.499, 10.128, 4.427], [3.368, 0.172, 10.394], [9.365, 6.004, 5.664], [7.901, 2.32, 8.628], [7.118, 0.3, 7.069], [2.818, 1.835, 4.925], [0.416, 6.75, 2.045], [4.438, 1.179, 6.553], [9.65, 4.023, 7.448], [1.42, 5.145, 7.368], [7.236, 1.273, 0.364], [9.828, 8.283, 3.652], [9.454, 7.781, 0.164], [9.658, 6.77, 8.299], [2.453, 7.923, 3.964], [1.695, 1.732, 1.152], [7.74, 9.456, 9.316], [8.039, 6.129, 1.993], [4.522, 10.227, 4.298], [4.015, 9.199, 6.503], [1.335, 1.656, 9.112], [1.206, 5.826, 4.708], [4.752, 2.306, 1.729], [9.673, 2.329, 0.263], [2.112, 0.415, 7.212], [8.623, 9.804, 1.716], [8.279, 2.719, 5.404], [1.073, 9.28, 1.841], [3.417, 3.33, 7.444], [4.528, 5.911, 7.848], [0.184, 9.648, 8.748], [6.035, 4.005, 9.434], [0.455, 1.646, 3.41], [8.152, 1.725, 2.871], [3.546, 4.539, 5.268], [3.723, 2.675, 10.178], [3.262, 8.299, 9.018], [6.883, 4.766, 3.847], [7.314, 5.836, 7.308], [1.211, 4.021, 10.205], [5.454, 7.903, 2.995], [3.351, 8.068, 1.179], [9.971, 1.247, 7.239], [6.199, 0.075, 2.608], [5.314, 0.626, 8.773], [0.547, 3.211, 5.321], [7.068, 3.674, 1.294], [5.38, 2.461, 4.377]], "Si": [[3.782, 9.015, 10.334], [6.466, 8.399, 9.418], [7.646, 0.615, 1.838], [5.747, 9.285, 3.734], [0.783, 2.483, 0.026], [6.873, 4.957, 2.268], [1.857, 7.312, 5.295], [0.693, 0.539, 8.026], [1.554, 2.585, 4.235], [0.106, 9.293, 4.77], [3.389, 1.544, 0.985], [8.598, 6.677, 6.978]]}}, "run_times": ["melt and quench on the learned potential PET-MAD-S 1.6 (with VASP's single points, to correct its pressure), 6 runs (97 to 102 atoms): 7,499 to 8,153 s each on 4 vCPUs (AMD EPYC).", "r²SCAN+rVV10 relaxation in VASP, 6 runs (97 to 102 atoms): 206 to 538 s each on 16 vCPUs (AMD EPYC, Intel Xeon).", "r²SCAN response to a field in VASP, 4 runs (97 to 102 atoms): 545 to 1,088 s each on 16 vCPUs (AMD EPYC, Intel Xeon).", "r²SCAN+rVV10 force constants in VASP, 4 runs (97 to 102 atoms): 439 to 775 s each on 16 vCPUs (AMD EPYC).", "r²SCAN+rVV10 elastic constants in VASP, 6 runs (97 to 102 atoms): 510 to 954 s each on 16 vCPUs (AMD EPYC, Intel Xeon).", "HSE06 levels in VASP, 4 runs (97 to 102 atoms): 84 to 117 s each on 16 vCPUs (AMD EPYC, Intel Xeon).", "r²SCAN optical spectrum in VASP, 4 runs (97 to 102 atoms): 301 to 527 s each on 16 vCPUs (AMD EPYC, Intel Xeon)."]}